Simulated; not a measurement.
{"formula": "La2In3", "space_group": "Fdd2", "property": "relaxed structure and formation energy", "method": {"name": "r²SCAN", "program": "dft", "known_error": "On alloys and other crystals with few anions or none in our tests, it missed measured formation enthalpies by 0.05 eV per atom and volumes by 1.5% on average. Its competing phases and elements may have used any of our builds. Put on one zero, their energies agreed within 0.13 meV per atom in nine of ten, but about one magnetic run in fifty ended in another state."}, "notes": ["The hull is built from a list of measured and predicted phases of these elements, in the same method. Most of those were relaxed by a learned potential and then loosely by DFT, which in a few left the potential's cell as it was.", "The states at the Fermi level are averaged over about 0.1 eV.", "A label such as In1 counts that element's sites, in the structure's order.", "The formation energy is relative to double hcp La and tetragonal In."], "structure": {"cell": {"a": 11.242, "b": 16.574, "c": 6.414}, "sites": [["La", "16b", 0.0756, 0.1988, 0], ["In", "8a", 0, 0, 0.1702], ["In", "16b", 0.0687, 0.1189, 0.5066]], "relaxed_in": "r²SCAN", "before_relaxation": {"source": "a guess, made by putting other elements into a known structure and scaling its cell", "space_group": "Fdd2", "cell": {"a": 11.441, "b": 16.41, "c": 6.596}, "sites": [["La", "16b", 0.0662, 0.197, 0], ["In", "8a", 0, 0, 0.1276], ["In", "16b", 0.0637, 0.1133, 0.5116]]}}, "values": {"formation_energy_eV_per_atom": -0.655, "energy_above_hull_meV_per_atom": 26, "cohesive_energy_eV_per_atom": 3.67, "band_gap_eV": 0.0, "states_at_fermi_level_per_eV_per_atom": 0.85, "unenhanced_sommerfeld_coefficient_mJ_per_K2_per_mol_of_atoms": 2.01, "density_g_per_cm3": 6.92, "volume_Å3_per_atom": 29.88, "magnetic_order": "none", "dimensions_of_bonding": 3, "is_polar": true, "nearest_neighbours_Å": {"In–In": 3.02, "La–In": 3.34}, "neighbours": {"La": "9 In at 3.34 to 3.79 Å and 4 La (2 at 4.01 and 2 at 4.06 Å)", "In1": "4 In (2 at 3.02 and 2 at 3.03 Å) and 6 La (2 at 3.44, 2 at 3.57 and 2 at 3.79 Å)", "In2": "4 In (1 at 3.02, 1 at 3.03 and 2 at 3.24 Å) and 6 La at 3.34 to 3.51 Å"}, "lowest_mixture_of_other_formulas": [{"formula": "La3In5", "space_group": "Cmcm", "share_of_atoms": 0.8, "formation_energy_eV_per_atom": -0.686, "structure_is_by_analogy": true}, {"formula": "LaIn", "space_group": "I4/mmm", "share_of_atoms": 0.2, "formation_energy_eV_per_atom": -0.66, "structure_is_from": "our own calculations"}], "energy_above_that_mixture_meV_per_atom": 26}, "notes_on_the_results": {"notes": ["DFT reaches this structure both by itself and after a learned potential has taken the relaxation's first steps. No distortion of lower symmetry was looked for, except any that an order of spins or orbitals brings, so the crystal may be unstable against one.", "Another structure of this formula, one from Alexandria in space group P4/mbm, lies 6 meV per atom above the crystal.", "No lower state came from starting with parallel or opposed spins."]}, "run_times": {"relaxation_and_ground_state": ["The learned potential PET-MAD, first guess at the structure, which DFT may not use (10 atoms): 13 s on 4 vCPUs (AMD EPYC).", "r²SCAN single point, 7 runs (10 atoms): from 18 s (144 k-points, light settings) to 57 s (144 k-points, spin-polarised, light settings) on 4 vCPUs, summing to 4.6 min.", "r²SCAN single point, 5 runs (spin-polarised, light settings): from 15 s (10 atoms, 144 k-points) to 34 s (20 atoms, 72 k-points) on 16 vCPUs (AMD EPYC), summing to 1.9 min.", "r²SCAN relaxation (10 atoms, 144 k-points, 5 steps): 13 s on 16 vCPUs (AMD EPYC).", "r²SCAN relaxation (10 atoms, 4×4×4 k-mesh, 5 steps): 28 s on 4 vCPUs (AMD EPYC).", "r²SCAN single point with band energies (10 atoms, 144 k-points, bands at 132 k-points): 18 s on 16 vCPUs (AMD EPYC).", "Together these used 61 vCPU-minutes."]}}